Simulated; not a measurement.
{"formula": "In2GaBr3", "space_group": "Immm", "property": "effective masses", "method": {"name": "r²SCAN+rVV10 without spin–orbit coupling or phonons, as the bare bands' conductivity masses, averaged over each edge's carriers at 300 K", "program": "The DFT code and BoltzTraP2 26.3.1", "known_error": "In our tests against HSE06 with spin–orbit coupling, r²SCAN's mean masses were 8% off for the electrons of 12 semiconductors and 13% off for the holes of nine, which were mostly too light."}, "notes": ["A carrier's mass is the harmonic mean over directions.", "The distance to the next band is the least at one k-point, among the states within 0.1 eV of the edge.", "Spin–orbit coupling on its heavy atoms can change the masses markedly.", "Coordinates of k are in the reciprocal axes of the conventional cell.", "The remaining notes are on the crystal's structure and ground state.", "The gap of a halide in r²SCAN+rVV10 is typically 25 to 35% too narrow, by our tests."], "values": {"electron_mass_mₑ": 0.3, "electron_masses_by_direction_mₑ": {"along a": 0.24, "along c": 0.33, "along b": 0.33}, "electron_density_of_states_mass_mₑ": 0.46, "effective_density_of_conduction_states_at_300_K_per_cm3": 7.8e+18, "conduction_bottom_at": "zone-boundary point k = (0.5, 0.5, 0)", "distance_to_the_next_conduction_band_eV": 1.16, "hole_mass_mₑ": 0.31, "hole_masses_by_direction_mₑ": {"along c": 0.29, "along b": 0.3, "along a": 0.33}, "hole_density_of_states_mass_mₑ": 0.52, "effective_density_of_valence_states_at_300_K_per_cm3": 9.3e+18, "valence_top_at": "zone-boundary point k = (0, 0.5, 0.5)", "distance_to_the_next_valence_band_eV": 0.9}, "structure": {"cell": {"a": 4.458, "b": 6.435, "c": 13.919}, "sites": [["In", "4i", 0, 0, 0.3316], ["Ga", "2a", 0, 0, 0], ["Br", "2d", 0.5, 0, 0.5], ["Br", "4j", 0.5, 0, 0.1537]], "relaxed_in": "r²SCAN+rVV10", "starting_structure": "a calculated one from the Alexandria database"}, "ground_state": {"method": "r²SCAN+rVV10", "program": "dft", "energy_above_hull_meV_per_atom": 122, "magnetic_order": "none"}, "run_times": {"this_property": ["r²SCAN+rVV10 single point with band energies (6 atoms, 48 k-points, bands at 50 k-points): 12 s on 4 vCPUs (Intel Xeon).", "r²SCAN+rVV10 single point with band energies, 5 runs (6 atoms, 48 k-points): from 4 s (bands at 183 k-points) to 13 s (bands at 320 k-points) on 16 vCPUs, summing to 44 s.", "BoltzTraP2, band interpolation and Boltzmann transport (6 atoms, 2 bands, 722 irreducible k-points): 21 s on 4 vCPUs (AMD EPYC).", "Together these used 14 vCPU-minutes."]}}